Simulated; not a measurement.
{"formula": "CeCo2P2", "space_group": "I4/mmm", "property": "altermagnetism and spin splitting", "method": {"name": "r²SCAN", "program": "dft", "known_error": "Its classing of a given order agreed with a second analysis for all 137 antiferromagnets in our tests, so it is as sure as the calculated order and structure."}, "notes": ["The remaining notes are on the crystal's structure and ground state.", "r²SCAN leaves the 4f electron of trivalent Ce at the Fermi level, which can make an insulator a metal. A partly filled 4f shell has several states in r²SCAN, and a calculation can end in one that is up to 0.1 eV per atom above the lowest.", "r²SCAN can give a metal moments that are too large, or that the real one lacks, and can choose the wrong order."], "caution": "The crystal's structure or ground state is in some doubt; see the notes after the results.", "values": {"is_altermagnet": false, "largest_spin_moment_within_a_sphere_μB": 1.05}, "structure": {"cell": {"a": 3.901, "c": 9.407}, "sites": [["Ce", "2a", 0, 0, 0], ["Co", "4d", 0, 0.5, 0.25], ["P", "4e", 0, 0, 0.3693]], "relaxed_in": "r²SCAN", "starting_structure": "a calculated one from the Materials Project"}, "ground_state": {"method": "r²SCAN", "program": "dft", "energy_above_hull_meV_per_atom": 0, "magnetic_order": "antiferromagnetic"}, "notes_on_the_results": {"notes": ["In the calculated order, spins are parallel out to 3.90 Å, and opposed in all of the Co–Co pairs at 4.70 Å and in all at 5.45 Å. The real crystal's pattern can be another.", "It isn't an altermagnet, since a translation takes one spin's atoms to the other's, which makes the two spins' bands the same at every k-point. None of the orders that were searched is one.", "The remaining notes are on the crystal's structure and ground state.", "The ground state's bands, in r²SCAN, touch or overlap only slightly, and that functional can close a real gap."]}}